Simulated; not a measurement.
{"film": "Mo5Si3", "face": "Mo₅Si₃(110)", "precursor": "MoCl4", "co_reactants": ["SiHCl3", "H2"], "about": "A calculated cycle of thermal atomic layer deposition (ALD), in growth on one face of the film itself, so it says nothing of nucleation on another material. Its values are calculated, and use a measurement only where they say so. The precursor and the process may never have been tried, and volatility wasn't calculated. * marks an adsorbed species, (g) a gas and (s) a solid. Formulas show which atoms are joined, and no multiple bonds.", "caveat": "In rev-vdW-DF2's tests of this slab with Cl, CO and an adatom, a finer k-mesh than the energies' moved an energy of adsorption by up to 0.01 eV (0.7%), a wider cell (where the site was the same) by 0.010 eV (0.5%), and more held layers by 0.11 eV (5.8%), where the percentages are of those energies' mean size.", "series": ["Thermal ALD on Mo₅Si₃(110) with SiHCl3 and then H2, in which the metal's precursor changes", "Thermal ALD on Mo₅Si₃(110) from MoCl4, in which the co-reactant changes", "Thermal ALD from MoCl4 and SiHCl3 and then H2, in which the film or its face changes"], "conditions": "MoCl4 at 10 Pa for 2 s, then SiHCl3 at 100 Pa for 10 s, then H2 at 100 Pa for 10 s, each followed by 5 s in vacuum. Single MoCl4 units are in equilibrium with larger molecules, which are taken to land as such units with no barrier.", "method": {"slab": "The slab was cut from the crystal at rev-vdW-DF2's lattice (a = 9.661, c = 4.905 Å), and is 6.8 Å thick, with its lowest 39% of atoms held and Si outermost. In rev-vdW-DF2 it had the lowest surface energy of 18 endings of 3 low-index faces that aren't polar, each in its smallest cell, at chemical potentials midway between those of the film's equilibria with its two neighbouring solids.", "dft": "Plane-wave PAW DFT in our DFT code. Each adsorbed fragment and each step was calculated alone on a slab about 11 to 14 Å wide. Learned potentials proposed poses and paths, and rev-vdW-DF2 gave the structures and the adsorbates' harmonic vibrations. r²SCAN+rVV10, optB88-vdW and RPBE are single points on those. optB88-vdW is close kin to rev-vdW-DF2, so their agreement shows little. RPBE has no dispersion, and can leave a molecule unbound on those structures, which acts as a false barrier to its landing, so its kinetics means little for bulky precursors.", "network": "The steps were listed by rule: the loss of each ligand, the scissions of small fragments, chosen transfers of H and of ligands, and the ways to volatile products. A step outside that list may be faster. A metal complex or silane that any of our cycles doses is taken only in the pose in which it lands, even where a step makes it on the face. Some have a form that is lower by 0.2 to about 2 eV, so such a step can be far too slow.", "rates": "Harmonic transition-state theory, on the adsorbates' own modes less a saddle's lowest, with those under 50 cm⁻¹ raised to that, and ideal gases with their full entropy. There's no tunnelling, and equivalent paths count once. Diffusion and a molecule's landing in its adsorbed state are assumed to have no barrier. An atom joins or leaves a solid, with no barrier, as a bare adatom. On a flat face a lone one usually lies well above the solid, so the last ligand may leave more easily at a real step or island. A metal atom can also do so with one of the face's O, as at a kink, and in a further run with one halogen. Either can give etching, which may or may not be real. Where DFT's layers of a compound film's own elements, or of Al or Zn, gather into islands, atoms also pass straight between those and the solids, which can speed etching as well as growth, though a step's values are a lone adatom's. Other atoms first have to leave theirs.", "simulation": "Our own mean-field rate equations, with 15 sites a nm² and nothing fitted to measurements, ran from the clean face for up to 100 cycles. Residues can go on building up for thousands, so even a growth that isn't marked as still changing may later fall, or stop. By-products never return, one with a metal, Si or B but no C or H leaves no faster than its vapour pressure in that functional allows (where it isn't also a reactant, and the calculated solids and 100 Pa of O2 can make it up; RPBE's is often many powers of ten above the others', and can give false etching), and the face keeps its structure. In a cycle, residues stay on top and block the face, and a solid that their chemical potentials favour is only noted. The precursor was also run by itself, on the steps that all its cycles on this face share, and once more with its metal's carbides, nitrides, oxides and phosphides free to grow and one atomic layer of the film within reach. Any carbon of its own can also become graphite, with no barrier, in a third such run, and in no other. In those three its own O, and its N except on a nitride, are crowded as its other fragments are. No other solid has a surface of its own, so the model can miss the growth of an oxide that ends a real window. The cycles ended sooner only where they repeated exactly, or were very slow to integrate. Any others are marked as still changing if their deposit varied by over 5% plus 0.005 atoms a nm² in the last 30, unless they swing. A swing's mean can depend on the time steps. The metal and each calculated compound of the film's two elements can grow, with no barrier to nucleation or to mixing, though a bare metal atom reaches a compound only through its pure solid, and one atomic layer of the earlier film can react in each cycle, or in the whole of a reactant's run by itself. Many windows rest on that depth. Si or B that nothing takes up stays adsorbed, so its dose limits itself by assumption. Bare foreign adatoms that are under 1e-20 a site name no solid, unless the face also holds islands of them, or bare carbon chains.", "crowding": "A fragment's binding weakens as in DFT's layers of it, or of one with the same two or more atoms other than H, and steeply beyond the densest, which a small cell can make too sharp for a large ligand. Any other, and NH3, is raised by the layer's spreading pressure times its van der Waals footprint, and if it's volatile by at most its binding. Any attraction in DFT's layers is left out, unless single atoms gather into islands. A gas with a calculated vapour pressure counts as volatile above 1e-4 Pa, a sharp switch that can itself start or stop the growth. Only this cycle's own layers lend their curves, so another cycle on this face may crowd the same fragment differently. A molecule that may lie on top of the layer takes almost no room, so one that evaporates slowly can pile up past a layer. A metal complex's saddle is raised as its reactants are, and any other by the mean of its two sides. There are no hydrogen bonds between unlike species, so NH3 and H2O are hindered too much. In 5678 of our rev-vdW-DF2 calculations of a fragment or a saddle in a layer of another, made after this rule was chosen, the mean rise was 0.52 eV, and 0.80 eV by this rule, whose mean error was 0.50 eV (77% of the rises' mean size). 40% of those layers were of O, CO, Cl or F, and 75% on pure metals. A full layer can jam, since a step's products need their whole size in it, which can give a false lack of growth. Growth can be very sensitive to those sizes: making one residue 7% smaller cut one cycle's a hundredfold, and giving fragments that differ only in H their own sizes, in place of one, moved some onsets by over 200 K, in several functionals alike. The model also assumes that H crowds only H, that bare metal atoms crowd only each other, that a co-reactant's own O, N, halogen, Si, B, Al or Zn species crowd only each other (but for O beside a halide or oxide precursor), and that all the rest crowd each other. In DFT's layers those groups do crowd each other. The assumption stands in for a real layer's defects and for reactions on top of it, so the groups' amounts can add up to more than a real face holds. One further run has a single group."}, "checks_against_measurements": ["This model missed our pass mark against published processes (70% of each outcome right, and temperatures within 50 K, better than guessing their median and 75% in order). So did an earlier version, whose cases guided its changes. It ran at its own doses, on flat faces, and is fitted to no case, but wasn't built blind to any. Growth counted, self-limited or not, at any temperature that the paper tried, unless one foreign solid stayed favoured. The figures are rev-vdW-DF2's. Its new cases are too few for a pass. Of 6 processes that grew the metal, it grew it in 3, but all of those are just old cases with one more dose. In 6 that grew an oxide or a nitride, it grew no metal, but nothing else either. For 7 precursors, its temperatures of decomposition were a mean 219 K from the published ones (42% of the absolute temperature; +162 K with its sign), or 120 K (23%; +40 K) if their carbon can become graphite, against 85 K for guessing their median. Many of the published ones are only upper bounds, and one is disputed. On the old cases, which are no test of the changes, it grew the metal in 19 of the 24 that did (RPBE in 4, and rev-vdW-DF2 in 2 if every adsorbate crowds every other), and wrongly in 3 of the 11 that didn't. It was off by 78 K (16%; +58 K) in 18 lowest reported temperatures of growth, against 47 K for guessing, and by 267 K (50%; +255 K) in 8 of decomposition, or 126 K (24%; +37 K) with graphite, against 86 K. Temperatures outside 50 to 650 °C count as those ends, and without graphite 9 of the 15 precursors didn't decompose below 650 °C. Most of the processes that grew the metal burn the ligands of Ru, Rh or Ir, and none confirms the model's growth from a chloride, or of a silicide or an aluminide.", "The model also missed our pass mark on published processes for Co, Cu, Ni, Pt, W and four nitrides, with no silicide or aluminide among them. They were listed beforehand, but the model was then changed after runs on closely related cycles, and a few weren't calculated. In rev-vdW-DF2 it grew the metal in 13 of 15 that did (7 if every adsorbate crowds every other, and 4 in RPBE), though two of those were only a Cu precursor's own decomposition. The count stayed at 13 until more of nitrogen's steps were added, which made it 14, but that came after these results had been seen, so the gain is no test. It grew the metal in just 2 of 12 more that had been set aside as poorer tests. It grew a conducting nitride in 2 of 10 that did, and only from 450 °C. Of 28 that gave an oxide, another nitride or nothing, it wrongly grew the conductor in 11 (4 with that crowding), and nothing in 14. With O₂ or O₃ as the only co-reactant, all 12 processes of Co, Cu, Ni and W really gave oxides, but it gave the metal in 7. It was off by a mean 122 K (23% of the absolute temperature; +89 K with its sign) in 11 lowest reported temperatures of growth, most of all on the nitrides, against 79 K for guessing their median. In 11 temperatures of decomposition, many only bounds and none on Cu or Ni, it was off by 264 K (51%; +264 K), or 135 K (26%; +84 K) with graphite, against 66 K. Those figures count as 650 °C the 2 that didn't grow below that, and the 7 that didn't decompose (1 with graphite).", "Against the tabulated enthalpies of 26 whole reactions of 12 precursors (halides, carbonyls and RuO₄), for each molecule of precursor, the mean absolute error was 1.57 eV (47% of the mean size) in rev-vdW-DF2, 1.59 (47%) in r²SCAN+rVV10, 1.94 (57%) in optB88-vdW and 1.76 (52%) in RPBE. Every one was too far uphill in every method, so the methods' spread doesn't show this error. VASP repeated three of them in all but RPBE, and was a further 0.05 to 0.36 eV uphill (2% to 13% of the error). In rev-vdW-DF2, 93 differences between them of over 0.3 eV (5.1 on average) were 15% off, and 95% had the right sign. So rev-vdW-DF2 missed our pass mark (0.5 eV and 15%). For 3 that burn two precursors' ligands, the mean absolute error was 5.53 eV (8.9% of the mean size) in rev-vdW-DF2, 4.46 (7.1%) in r²SCAN+rVV10, 5.67 (9.1%) in optB88-vdW and 4.88 (7.8%) in RPBE. So rev-vdW-DF2 missed our pass mark (the same).", "Against 15 barriers of small molecules on Ru, Rh, Ir and NiAl, derived from measurements (three are those of functionals that match molecular beams, one of them RPBE), the mean absolute error was 0.41 eV (46% of the mean size) in rev-vdW-DF2, 0.50 (55%) in r²SCAN+rVV10, 0.35 (39%) in optB88-vdW and 0.16 (18%) in RPBE. On average rev-vdW-DF2 put the 7 from the gas 0.56 eV (77%) too low, the 5 splittings on the surface 0.29 eV (31%) too low and the 3 recombinations 0.28 eV (22%) too high. In rev-vdW-DF2, 29 differences between them of over 0.2 eV (0.87 on average) were 58% off, and 86% had the right sign. So rev-vdW-DF2 missed our pass mark (0.2 eV and 25%, with differences under 50% off and 85% right in sign). RPBE met it. Trends between faces are barely tested. No measured case had a halogen, a precursor or a large ligand, or was on Mo or a silicide.", "Against 9 binding energies of H, O and small molecules on Ru, Rh and Ir, derived from measurements, the mean absolute error was 0.33 eV (29% of the mean size) in rev-vdW-DF2, 0.49 (43%) in r²SCAN+rVV10, 0.33 (29%) in optB88-vdW and 0.29 (25%) in RPBE. In rev-vdW-DF2, all of them were too strong. RPBE's error is mostly that of NH₃ and two alkanes, which it binds too weakly or not at all. In rev-vdW-DF2, 7 differences between them of over 0.2 eV (0.61 on average) were 25% off, and 100% had the right sign. So rev-vdW-DF2 missed our pass mark (0.2 eV and 25%, with differences under 50% off and 85% right in sign). Trends between faces are barely tested. No measured case had a halogen, a precursor or a large ligand, or was on Mo or a compound."], "this_network": {"fragments": 25, "steps": {"with a saddle": 29, "with an estimated top": 4, "dropped, since a fragment of theirs falls apart by itself": 1}, "layers": 7}, "how_steps_are_given": "Each functional's list is the reaction energy and the barrier (electronic, in eV), and log10 of the rate constant per second at 200, 300 and 400 °C. All are for the bare face, and count from reactants that lie apart, so crowding changes them. A rate is the constant times each reactant's coverage, and a landing's is for one site at its dose's pressure. The bonds and the prefactor are rev-vdW-DF2's, and the prefactor goes with the electronic barrier at 300 °C. The lists of fastest steps rank only scissions, chosen transfers and desorption, and not additions or most other reverse steps, which may be faster.", "cycle": {"simulation": "rev-vdW-DF2's at 400 °C", "outcome": "no growth of Mo5Si3", "route": "A closed route for one unit of film, which doesn't run at any useful rate. It's pieced together from the commonest steps in any of that simulation's cycles, with a preference for taking up a co-reactant and for ordinary by-products. On balance this route takes up no H2.", "net": {"reaction": "5 MoCl4(g) + 16 SiHCl3(g) → Mo5Si3(s) + 13 SiCl4(g) + 16 HCl(g)", "electronic energy, and free energy at 200, 300 and 400 °C with each gas at 1 bar, in eV": {"rev-vdW-DF2": [-3.65, -6.83, -7.45, -8.07], "r²SCAN+rVV10": [-2.29, -5.48, -6.1, -6.71], "optB88-vdW": [-1.41, -4.6, -5.21, -5.83], "RPBE": [-1.12, -4.31, -4.93, -5.54]}, "agreement": "The functionals agree on the sign at 300 °C, where they differ by up to 2.52 eV, or 43% of its mean size.", "by_other_methods": {"about": "Enthalpy at 298 K, partly from measurement. The gases and the solid's free atoms are in each method, in Gaussians, with rev-vdW-DF2's vibrations. The atoms condense by their elements' measured enthalpies of sublimation (CRC Handbook, 2000), and a compound forms from its elements in rev-vdW-DF2. It has no spin–orbit coupling, whose lowering of a heavy atom would put deposition further downhill. No rate or simulation uses it. Against the tabulated enthalpies of 12 reductions of gaseous halides and oxides by H₂, the mean absolute error was 0.46 eV (20% of the mean size) in ωB97M-V, 0.55 (23%) in ωB97M(2) and 0.35 (15%) in CCSD(T). So ωB97M-V missed our pass mark (0.5 eV and 15%). On the 26 reactions by which the slabs' methods were checked, the mean absolute error was 0.72 eV (21% of the mean size) in ωB97M-V, 0.85 (25%) in ωB97M(2) and 0.32 (9.4%) in CCSD(T). On the 3 that burn ligands, the mean absolute error was 1.68 eV (2.7% of the mean size) in ωB97M-V, 1.68 (2.7%) in ωB97M(2) and 0.32 (2.1%) in CCSD(T) (on the 1 that gave a value). No scored case had Rh or Ir.", "enthalpy_at_25_°C_eV": {"CCSD(T)": -9.59, "ωB97M-V": -9.06, "ωB97M(2)": -7.97}}}, "doses": [{"dose": "MoCl4", "sum": "5 Mo5Si3(s) + 5 MoCl4(g) → 10 Mo3Si(s) + 5 SiCl4(g)", "steps": [{"step": "MoCl4(g) → MoCl4*", "times": "5", "rev-vdW-DF2": [-3.63, 0.0, 3.7, 3.7, 3.6], "r²SCAN+rVV10": [-3.53, 0.0, 3.7, 3.7, 3.6], "optB88-vdW": [-3.48, 0.0, 3.7, 3.7, 3.6], "RPBE": [-1.77, 0.0, 3.7, 3.7, 3.6]}, {"step": "MoCl4* → MoCl3* + Cl*, with no saddle by assumption", "times": "5", "note": "Many starts of MoCl4* fell apart as they relaxed on the learned potential PET-MAD, so the simulation lets it split and rejoin with no saddle, beside any path that has one. DFT didn't test that.", "reaction_energy_eV": {"rev-vdW-DF2": -1.36, "r²SCAN+rVV10": -1.41, "optB88-vdW": -1.38, "RPBE": -1.33}}, {"step": "MoCl3* → MoCl2* + Cl*", "times": "5", "rev-vdW-DF2": [-0.23, 0.62, 5.7, 6.8, 7.6], "r²SCAN+rVV10": [-0.28, 0.63, 5.5, 6.7, 7.5], "optB88-vdW": [-0.21, 0.65, 5.3, 6.5, 7.4], "RPBE": [-0.06, 0.66, 5.2, 6.4, 7.3], "bonds_at_the_saddle": "Mo–Cl 3.94 Å", "log10_prefactor": 12.3}, {"step": "MoCl2* → MoCl* + Cl*", "times": "5", "rev-vdW-DF2": [0.26, 1.24, 0.5, 2.8, 4.4], "r²SCAN+rVV10": [0.31, 1.38, -1.1, 1.5, 3.3], "optB88-vdW": [0.2, 1.19, 1.0, 3.2, 4.7], "RPBE": [-0.13, 0.89, 4.2, 5.9, 7.0], "bonds_at_the_saddle": "Mo–Cl 3.25 Å", "log10_prefactor": 13.7}, {"step": "MoCl* → Mo* + Cl*", "times": "5", "rev-vdW-DF2": [0.59, 1.43, -3.2, -0.5, 1.4], "r²SCAN+rVV10": [0.63, 1.49, -3.7, -1.0, 1.0], "optB88-vdW": [0.61, 1.47, -3.5, -0.8, 1.1], "RPBE": [0.8, 1.59, -4.8, -1.8, 0.2], "bonds_at_the_saddle": "Mo–Cl 3.58 Å", "log10_prefactor": 12.1}, {"step": "Mo* → Mo(s)", "times": "5", "reaction_energy_eV": {"rev-vdW-DF2": -1.62, "r²SCAN+rVV10": -1.6, "optB88-vdW": -1.6, "RPBE": -1.41}}, {"step": "3/4 Mo5Si3(s) → 5/4 Mo3Si(s) + Si*", "times": "20/3", "reaction_energy_eV": {"rev-vdW-DF2": 0.93, "r²SCAN+rVV10": 1.01, "optB88-vdW": 0.9, "RPBE": 0.94}}, {"step": "3 Mo(s) + Si* → Mo3Si(s)", "times": "5/3", "reaction_energy_eV": {"rev-vdW-DF2": -1.43, "r²SCAN+rVV10": -1.61, "optB88-vdW": -1.33, "RPBE": -1.43}}, {"step": "Cl* + Si* → SiCl*", "times": "5", "rev-vdW-DF2": [0.14, 1.08, 1.7, 3.7, 5.1], "r²SCAN+rVV10": [0.13, 1.22, 0.1, 2.4, 4.0], "optB88-vdW": [0.09, 1.03, 2.2, 4.1, 5.4], "RPBE": [-0.01, 0.91, 3.4, 5.1, 6.3], "bonds_at_the_saddle": "Si–Cl 2.17 Å", "log10_prefactor": 13.1}, {"step": "SiCl* + Cl* → SiCl2*", "times": "5", "rev-vdW-DF2": [0.33, 1.11, 1.0, 3.1, 4.5], "r²SCAN+rVV10": [0.36, 1.24, -0.3, 1.9, 3.6], "optB88-vdW": [0.3, 1.1, 1.1, 3.2, 4.6], "RPBE": [0.22, 1.1, 1.1, 3.1, 4.6], "bonds_at_the_saddle": "Si–Cl 3.04 Å", "log10_prefactor": 12.8}, {"step": "SiCl2* + Cl* → SiCl3*", "times": "5", "rev-vdW-DF2": [0.82, 1.13, 0.7, 2.8, 4.2], "r²SCAN+rVV10": [0.86, 1.19, 0.0, 2.3, 3.8], "optB88-vdW": [0.83, 1.15, 0.5, 2.6, 4.1], "RPBE": [0.8, 0.99, 2.1, 4.0, 5.2], "bonds_at_the_saddle": "Si–Cl 2.43 Å", "log10_prefactor": 12.7}, {"step": "SiCl3* + Cl* → SiCl4*", "times": "5", "rev-vdW-DF2": [1.62, 2.14, -9.8, -5.8, -3.0], "r²SCAN+rVV10": [1.55, 2.21, -10.5, -6.4, -3.5], "optB88-vdW": [1.54, 2.12, -9.6, -5.6, -2.9], "RPBE": [0.87, 1.73, -5.4, -2.2, 0.1], "bonds_at_the_saddle": "Si–Cl 2.23 Å", "log10_prefactor": 13.0}, {"step": "SiCl4* → SiCl4(g)", "times": "5", "rev-vdW-DF2": [0.4, 0.4, 12.0, 12.6, 12.9], "r²SCAN+rVV10": [0.43, 0.43, 11.8, 12.3, 12.7], "optB88-vdW": [0.51, 0.51, 10.8, 11.6, 12.1], "RPBE": [-0.22, 0.0, 13.0, 13.1, 13.1], "log10_prefactor": 16.1}]}, {"dose": "SiHCl3", "sum": "10 Mo3Si(s) + 16 SiHCl3(g) → 6 Mo5Si3(s) + 8 SiCl4(g) + 16 HCl(g)", "steps": [{"step": "SiHCl3(g) → SiHCl3*", "times": "16", "rev-vdW-DF2": [-0.38, 0.0, 4.8, 4.8, 4.8], "r²SCAN+rVV10": [-0.41, 0.0, 4.8, 4.8, 4.8], "optB88-vdW": [-0.47, 0.0, 4.8, 4.8, 4.8], "RPBE": [0.36, 0.36, -2.3, -1.4, -0.7]}, {"step": "SiHCl3* → SiCl3* + H*", "times": "16", "rev-vdW-DF2": [-1.29, 0.08, 11.5, 11.7, 11.7], "r²SCAN+rVV10": [-1.29, 0.06, 11.7, 11.8, 11.8], "optB88-vdW": [-1.19, 0.11, 11.2, 11.4, 11.5], "RPBE": [-0.89, 0.22, 10.0, 10.4, 10.6], "bonds_at_the_saddle": "Si–H 1.55 Å", "log10_prefactor": 12.3}, {"step": "SiCl3* → SiCl2* + Cl*", "times": "8", "rev-vdW-DF2": [-0.82, 0.31, 9.6, 10.2, 10.6], "r²SCAN+rVV10": [-0.86, 0.33, 9.4, 10.0, 10.5], "optB88-vdW": [-0.83, 0.32, 9.5, 10.1, 10.5], "RPBE": [-0.8, 0.19, 10.9, 11.2, 11.5], "bonds_at_the_saddle": "Si–Cl 2.43 Å", "log10_prefactor": 12.9}, {"step": "SiCl2* → SiCl* + Cl*", "times": "8", "rev-vdW-DF2": [-0.33, 0.77, 4.4, 5.8, 6.8], "r²SCAN+rVV10": [-0.36, 0.87, 3.3, 4.9, 6.1], "optB88-vdW": [-0.3, 0.8, 4.1, 5.6, 6.6], "RPBE": [-0.22, 0.88, 3.2, 4.8, 6.0], "bonds_at_the_saddle": "Si–Cl 3.04 Å", "log10_prefactor": 12.6}, {"step": "SiCl* → Cl* + Si*", "times": "8", "rev-vdW-DF2": [-0.14, 0.93, 2.8, 4.6, 5.8], "r²SCAN+rVV10": [-0.13, 1.09, 1.2, 3.2, 4.6], "optB88-vdW": [-0.09, 0.94, 2.7, 4.5, 5.7], "RPBE": [0.01, 0.93, 2.9, 4.6, 5.8], "bonds_at_the_saddle": "Si–Cl 2.17 Å", "log10_prefactor": 12.8}, {"step": "SiCl3* + Cl* → SiCl4*", "times": "8", "values": "as above"}, {"step": "SiCl4* → SiCl4(g)", "times": "8", "values": "as above"}, {"step": "5/4 Mo3Si(s) + Si* → 3/4 Mo5Si3(s)", "times": "8", "reaction_energy_eV": {"rev-vdW-DF2": -0.93, "r²SCAN+rVV10": -1.01, "optB88-vdW": -0.9, "RPBE": -0.94}}, {"step": "Cl* + H* → HCl*", "times": "16", "rev-vdW-DF2": [1.91, 1.99, -6.9, -3.3, -0.7], "r²SCAN+rVV10": [2.05, 2.12, -8.4, -4.5, -1.8], "optB88-vdW": [1.91, 2.0, -7.1, -3.5, -0.9], "RPBE": [1.59, 1.82, -5.1, -1.8, 0.5], "bonds_at_the_saddle": "Cl–H 1.41 Å", "log10_prefactor": 14.2}, {"step": "HCl* → HCl(g)", "times": "16", "rev-vdW-DF2": [0.24, 0.24, 11.7, 12.0, 12.2], "r²SCAN+rVV10": [0.24, 0.24, 11.7, 12.0, 12.2], "optB88-vdW": [0.28, 0.28, 11.3, 11.7, 11.9], "RPBE": [-0.02, 0.0, 13.0, 13.1, 13.1], "log10_prefactor": 14.1}]}]}, "competing_reactions": {"fastest_steps_of_each_reactant_and_ligand": {"MoCl4*": [{"step": "MoCl4* → MoCl3* + Cl*", "rev-vdW-DF2": [-1.36, 0.02, 12.4, 12.5, 12.5], "r²SCAN+rVV10": [-1.41, 0.02, 12.4, 12.5, 12.5], "optB88-vdW": [-1.38, 0.01, 12.6, 12.6, 12.6], "RPBE": [-1.33, 0.01, 12.6, 12.6, 12.7], "bonds_at_the_saddle": "Mo–Cl 2.82 Å", "log10_prefactor": 12.7}, {"step": "MoCl4* + Si* → MoCl3* + SiCl*", "rev-vdW-DF2": [-1.21, 0.79, 5.0, 6.5, 7.5], "r²SCAN+rVV10": [-1.28, 0.94, 3.4, 5.1, 6.4], "optB88-vdW": [-1.3, 0.62, 6.8, 7.9, 8.7], "RPBE": [-1.35, 0.74, 5.5, 6.9, 7.9], "bonds_at_the_saddle": "Mo–Cl 2.60 Å, Cl–Si 2.46 Å", "log10_prefactor": 13.4}, {"step": "MoCl4* + SiCl3* → MoCl3* + SiCl4*", "note": "Its top isn't a converged saddle, but is held where a learned potential's was.", "rev-vdW-DF2": [0.26, 1.91, -7.2, -3.7, -1.2], "r²SCAN+rVV10": [0.14, 2.07, -8.9, -5.1, -2.4], "optB88-vdW": [0.16, 1.93, -7.4, -3.8, -1.3], "RPBE": [-0.47, 2.18, -10.0, -6.0, -3.2], "log10_prefactor": 13.2}, {"step": "MoCl4* → MoCl4(g)", "rev-vdW-DF2": [3.63, 3.63, -19.1, -12.5, -7.9], "r²SCAN+rVV10": [3.53, 3.53, -18.0, -11.6, -7.2], "optB88-vdW": [3.48, 3.48, -17.5, -11.2, -6.8], "RPBE": [1.77, 1.77, 0.8, 3.9, 6.0], "log10_prefactor": 19.4}], "SiHCl3*": [{"step": "SiHCl3* → SiHCl3(g)", "rev-vdW-DF2": [0.38, 0.38, 12.2, 12.8, 13.1], "r²SCAN+rVV10": [0.41, 0.41, 12.0, 12.6, 12.9], "optB88-vdW": [0.47, 0.47, 11.3, 12.0, 12.5], "RPBE": [-0.36, 0.0, 13.0, 13.1, 13.1], "log10_prefactor": 16.1}, {"step": "SiHCl3* → SiCl3* + H*", "values": "as above"}, {"step": "SiHCl3* → SiHCl2* + Cl*", "rev-vdW-DF2": [-2.0, 0.32, 8.6, 9.2, 9.6], "r²SCAN+rVV10": [-2.05, 0.39, 7.9, 8.6, 9.1], "optB88-vdW": [-1.91, 0.4, 7.8, 8.5, 9.0], "RPBE": [-1.6, 0.69, 4.7, 5.9, 6.8], "bonds_at_the_saddle": "Si–Cl 2.28 Å", "log10_prefactor": 12.0}], "H2*": [{"step": "H2* → H2(g)", "rev-vdW-DF2": [0.06, 0.06, 11.4, 11.4, 11.3], "r²SCAN+rVV10": [0.05, 0.05, 11.5, 11.4, 11.4], "optB88-vdW": [0.07, 0.07, 11.3, 11.2, 11.2], "RPBE": [-0.01, 0.0, 12.2, 12.0, 11.8], "log10_prefactor": 11.9}, {"step": "H2* → 2 H*", "note": "Its top is the highest of several saddles.", "rev-vdW-DF2": [-1.01, 0.17, 9.3, 9.6, 9.8], "r²SCAN+rVV10": [-1.17, 0.12, 9.8, 10.1, 10.2], "optB88-vdW": [-0.96, 0.18, 9.2, 9.5, 9.8], "RPBE": [-0.86, 0.25, 8.5, 8.9, 9.2], "bonds_at_the_saddle": "H–H 0.76 Å", "log10_prefactor": 11.1}, {"step": "H2* + Cl* → HCl* + H*", "rev-vdW-DF2": [0.9, 1.37, -4.2, -1.9, -0.2], "r²SCAN+rVV10": [0.88, 1.34, -4.0, -1.7, 0.0], "optB88-vdW": [0.95, 1.45, -5.1, -2.6, -0.8], "RPBE": [0.73, 1.43, -4.9, -2.4, -0.6], "bonds_at_the_saddle": "H–H 1.12 Å, H–Cl 1.49 Å", "log10_prefactor": 10.2}]}, "the_precursor_alone": {"about": "One dose and purge of the precursor on the clean face at 400 °C, in rev-vdW-DF2's simulation.", "gases_given_off_less_taken_up_per_nm2": {"MoCl4(g)": -4.2, "MoCl3(g)": 1.1, "SiCl2(g)": 0.72, "SiCl4(g)": 0.0061}, "left_on_each_nm2": {"MoCl3*": 3.0, "SiCl2*": 1.3, "Cl*": 0.086}, "doubt": "For its gases to leave at 400 °C, the model's crowding has to weaken their binding: MoCl3's by at least 2.2 eV. On a real face they may stay, or react in another way.", "one_of_its_routes": "3/8 Mo5Si3(s) + MoCl4(g) → 5/8 Mo3Si(s) + MoCl3* + 1/2 SiCl2*", "steps": [{"step": "MoCl4(g) → MoCl4*", "values": "as above"}, {"step": "MoCl4* → MoCl3* + Cl*, with no saddle by assumption", "values": "as above"}, {"step": "3/4 Mo5Si3(s) → 5/4 Mo3Si(s) + Si*", "times": "1/2", "values": "as above"}, {"step": "Cl* + Si* → SiCl*", "times": "1/2", "values": "as above"}, {"step": "SiCl* + Cl* → SiCl2*", "times": "1/2", "values": "as above"}]}, "by_thermodynamics": {"about": "Each reactant's most favourable overall reaction by itself or with the film, whatever its rate, among the calculated solids and this network's gases, by rev-vdW-DF2's free energy at 300 °C.", "MoCl4": {"reaction": "Mo5Si3(s) + MoCl4(g) → 2 Mo3Si(s) + SiCl4(g)", "electronic energy, and free energy at 200, 300 and 400 °C with each gas at 1 bar, in eV": {"rev-vdW-DF2": [-1.92, -1.68, -1.63, -1.58], "r²SCAN+rVV10": [-1.75, -1.51, -1.46, -1.41], "optB88-vdW": [-1.85, -1.61, -1.56, -1.51], "RPBE": [-1.47, -1.22, -1.18, -1.13]}, "agreement": "The functionals agree on the sign at 300 °C, where they differ by up to 0.45 eV, or 31% of its mean size."}, "SiHCl3": {"reaction": "0.03571 Mo5Si3(s) + SiHCl3(g) → 0.1786 MoSi2(s) + 3/4 SiCl4(g) + 1/2 H2(g)", "electronic energy, and free energy at 200, 300 and 400 °C with each gas at 1 bar, in eV": {"rev-vdW-DF2": [-0.14, -0.2, -0.21, -0.22], "r²SCAN+rVV10": [-0.15, -0.21, -0.22, -0.23], "optB88-vdW": [-0.09, -0.15, -0.16, -0.17], "RPBE": [-0.06, -0.12, -0.13, -0.14]}, "agreement": "The functionals agree on the sign at 300 °C, where they differ by up to 0.09 eV, or 50% of its mean size."}, "H2": "none"}, "decomposition_in_the_gas": {"method": "Single points in Gaussian bases in our DFT code, on PBE0-D3(BJ) structures, for the single steps that a search with the learned potential OrbMol-v2 found likeliest. Saddles have transition-state theory's rates, and bonds that break without one a ceiling, from rejoining at every collision. The rates are for 10 Pa of the vapour in 100 Pa of N2, and are forward ones alone, so less is lost where the products rejoin. Surfaces, chains and routes of several steps aren't counted, and can be far faster. Against 5 measured rates of silanes' and aluminium alkyls' eliminations at high pressure, the rates were off by a mean factor of 18.1 in ωB97M-V, 19.8 in PBE0-D3(BJ) and 86.0 in r²SCAN-D4. As free-energy barriers, in ωB97M-V, 8 differences between them of over 0.2 eV (0.68 on average) were 29% off, and 100% had the right sign. So ωB97M-V missed our pass mark (tenfold, with differences under 50% off and 85% right in sign). No transition metal's rate was checked, nor the slowing at low pressure. These rates aren't in the simulation.", "MoCl4": {"fastest_at_400_°C": "MoCl4 → MoCl3 + Cl", "log10 of a ceiling on the calculated channels' forward rate per second at 200, 300 and 400 °C": {"ωB97M-V": [-19.1, -13.3, -9.4], "PBE0-D3(BJ)": [-20.2, -14.2, -10.2], "r²SCAN-D4": [-22.6, -16.1, -11.7], "ωB97M(2)": [-20.0, -14.1, -10.0], "CCSD(T)": [-18.8, -13.1, -9.2]}}, "SiHCl3": {"fastest_at_400_°C": "SiHCl3 → SiCl2 + HCl", "log10 of the calculated channels' forward rate per second at 200, 300 and 400 °C": {"ωB97M-V": [-18.0, -12.5, -8.6], "PBE0-D3(BJ)": [-16.2, -11.0, -7.4], "r²SCAN-D4": [-15.6, -10.5, -7.0], "ωB97M(2)": [-18.8, -13.1, -9.2], "CCSD(T)": [-18.4, -12.8, -8.9]}}, "H2": {"fastest_at_400_°C": "H2 → 2 H", "log10 of a ceiling on the calculated channels' forward rate per second at 200, 300 and 400 °C": {"ωB97M-V": [-39.8, -31.6, -25.8], "PBE0-D3(BJ)": [-38.0, -30.1, -24.5], "r²SCAN-D4": [-39.4, -31.3, -25.6], "ωB97M(2)": [-39.8, -31.6, -25.8], "CCSD(T)": [-40.2, -31.9, -26.1]}}}}, "simulated_growth": {"about": "Simulated every 25 °C. Growth is the metal's atoms a nm² in the last cycle, and counts from 0.15. It's unlimited, as in chemical vapour deposition, if it's over 30 or if a dose of the precursor by itself still deposits over a quarter as much after 200 to 1,900 s of it, on the shared steps, which lack any traps or routes that this cycle's add. That deposit may then still be changing, by tenfold or more. What one reactant deposits otherwise is named at about that share, and etching is a net loss of the metal. Such rates assume an endless supply of gas. Self-limited growth needn't be saturated, since the cycle may clear the residues that stop a reactant by itself. A window is where growth is self-limited, the metal's share of the deposit is within 9 at.% of the film's, the precursor doesn't go on depositing with its residues, and no foreign solid is named. One is named only if it's favoured at the end of every dose (in unlimited growth, of the precursor's), among the elements and the incomplete set of compounds, nearly all binary, that were calculated. The face also has to hold over one atom a nm² of each of its foreign elements, even if only in whole ligands, so a solid may be favoured within a window too. Of several, the one that gains most for each of its atoms is named, though another may be more stable. All four functionals put every checked deposition from a halide, a carbonyl or RuO4 too far uphill, by about half of its enthalpy's mean size, so a lack of growth, or etching, may be false even where they agree.", "doubt": "MoCl3 leaves as fast as its vapour pressure in the model allows at 350 °C in r²SCAN+rVV10; 375 °C in optB88-vdW. That rate is an upper bound, and the pressure can be several powers of ten off, so any etching, onset or end of growth there is unsure.", "rev-vdW-DF2": {"outcomes": {"50 to 125 °C": "no growth of Mo5Si3, with solid MoCl2 favoured", "150 to 475 °C": "no growth of Mo5Si3", "500 to 550 °C": "etching", "575 to 650 °C": "etching; a dose converts or removes nearly all of the main solid within reach, so the amounts may depend on that assumed depth"}, "°C": [100, 150, 200, 250, 300, 350, 400], "Mo in a cycle": [0, 0, 0, 0, 0, 0, 0], "Si in a cycle": [0, 0, 0, 0, 0, 0, 0], "Mo from the precursor alone": [0, 0, 0, 0, 0.0057, 0, 0], "still_changing_in_the_last_cycle": "225 °C", "at_400_°C_where_the_cycles_give_no_growth": {"left_on_each_nm2": {"Cl*": 2.4}, "most_limiting_step": "SiCl3* + Cl* → SiCl4*, in the dose and purge of SiHCl3. Its barrier on the bare face is 2.14 eV. Made ten times faster both ways, it raises the growth a few cycles later from -0.0018 to 0.72, the most of 19 tried that pile up no residue. Over the last 20 of 200 more cycles the mean growth is 0.72 with that haste, and -0.0018 without."}}, "r²SCAN+rVV10": {"outcomes": {"50 to 150 °C": "no growth of Mo5Si3, with solid MoCl2 favoured", "175 to 325 °C": "no growth of Mo5Si3", "350 to 475 °C": "no growth of Mo5Si3; a dose converts or removes nearly all of the main solid within reach, so the amounts may depend on that assumed depth", "500 to 525 °C": "no growth of Mo5Si3", "550 to 575 °C": "etching", "600 to 650 °C": "etching; a dose converts or removes nearly all of the main solid within reach, so the amounts may depend on that assumed depth"}, "°C": [100, 150, 200, 250, 300, 350, 400], "Mo in a cycle": [0, 0, 0, 0, 0, 0, 0.061], "Si in a cycle": [0, 0, 0, 0, 0, 0, 0.03], "Mo from the precursor alone": [0, 0, 0, 0, 0, 0, 0], "at_400_°C_where_the_cycles_give_no_growth": {"left_on_each_nm2": {"Cl*": 3.0}, "most_limiting_step": "Cl* + H* → HCl*, in the dose and purge of H2. Its barrier on the bare face is 2.12 eV. Made ten times faster both ways, it raises the growth a few cycles later from 0.061 to 0.26, the most of 15 tried that pile up no residue. Over the last 20 of 200 more cycles the mean growth is 0.26 with that haste, and 0.061 without."}}, "optB88-vdW": {"outcomes": {"50 to 150 °C": "no growth of Mo5Si3, with solid MoCl2 favoured", "175 to 475 °C": "no growth of Mo5Si3", "500 to 550 °C": "etching", "575 to 650 °C": "etching; a dose converts or removes nearly all of the main solid within reach, so the amounts may depend on that assumed depth"}, "°C": [100, 150, 200, 250, 300, 350, 400], "Mo in a cycle": [0, 0, 0, 0, 0, 0, 0], "Si in a cycle": [0, 0, 0, 0, -0.016, 0, 0], "Mo from the precursor alone": [0, 0, 0, 0, 0, 0, 0], "still_changing_in_the_last_cycle": "200 and 300 °C", "at_400_°C_where_the_cycles_give_no_growth": {"left_on_each_nm2": {"Cl*": 2.6}}}, "RPBE": {"outcomes": {"50 to 275 °C": "no growth of Mo5Si3", "300 °C": "self-limited growth, off the film's composition", "325 to 375 °C": "no growth of Mo5Si3", "400 to 500 °C": "etching", "525 to 650 °C": "etching; a dose converts or removes nearly all of the main solid within reach, so the amounts may depend on that assumed depth"}, "°C": [100, 150, 200, 250, 300, 350, 400], "Mo in a cycle": [0, 0, 0, 0, 0.27, -0.0088, -0.29], "Si in a cycle": [0, 0, 0, 0, 0.01, -0.0079, -0.17], "Mo from the precursor alone": [0, 0, 0, 0, 0, 0, -0.093], "where_the_film_loses_almost_only_Si,_which_can't_last": "225 °C", "at_275_°C_where_the_cycles_give_no_growth": {"left_on_each_nm2": {"MoCl3*": 1.8, "Cl*": 1.0, "MoCl*": 0.43}, "most_limiting_step": "MoCl2* + H* → MoCl* + HCl*, in the dose and purge of H2. Its barrier on the bare face is 1.56 eV. Made ten times faster both ways, it raises the growth a few cycles later from 0.032 to 0.13, the most of 11 tried that pile up no residue. Over the last 20 of 200 more cycles the mean growth is 0.13 with that haste, and 0.032 without."}}, "rev-vdW-DF2, if every adsorbate crowds every other": {"50 to 200 °C": "no growth of Mo5Si3, with solid MoCl2 favoured", "225 to 425 °C": "no growth of Mo5Si3", "450 to 600 °C": "self-limited growth, off the film's composition", "625 °C": "no growth of Mo5Si3", "650 °C": "etching"}, "rev-vdW-DF2, if a metal atom can join or leave the film with one halogen, as at a kink": {"50 to 125 °C": "no growth of Mo5Si3, with solid MoCl2 favoured", "150 to 250 °C": "no growth of Mo5Si3", "275 to 300 °C": "etching", "325 to 650 °C": "etching; a dose converts or removes nearly all of the main solid within reach, so the amounts may depend on that assumed depth"}}, "one_simulated_cycle": {"about": "Cycle 48 of rev-vdW-DF2's simulation at 400 °C, on each nm². Only the largest amounts are given.", "doses": [{"dose": "MoCl4", "gases_given_off_less_taken_up": {"MoCl4(g)": -2.7, "SiCl4(g)": 1.1, "SiCl2(g)": 0.012, "MoCl3(g)": 0.0056}, "left_after_its_purge": {"MoCl3*": 2.7, "Cl*": 0.63, "SiCl2*": 0.11}, "change_in_solids": {"Mo(s)": 3.1, "Mo3Si(s)": -0.84, "Mo5Si3(s)": -0.11}}, {"dose": "SiHCl3", "gases_given_off_less_taken_up": {"SiHCl3(g)": -270, "SiCl2(g)": 140, "H2(g)": 130, "SiCl4(g)": 130, "HCl(g)": 9.3, "MoCl4(g)": 2.7, "SiH2Cl2(g)": 0.005}, "left_after_its_purge": {"Cl*": 6.1, "SiCl2*": 0.68, "SiCl3*": 0.17}, "change_in_solids": {"Mo(s)": -1.8, "Mo3Si(s)": 0.6}}, {"dose": "H2", "gases_given_off_less_taken_up": {"HCl(g)": 4.8, "H2(g)": -2.5, "SiHCl3(g)": 0.26}, "left_after_its_purge": {"Cl*": 2.4}, "change_in_solids": {"Mo(s)": -1.3, "Mo3Si(s)": 0.24, "Mo5Si3(s)": 0.11}}]}, "simulated_window_up_to_400_°C": {"rev-vdW-DF2": "none", "r²SCAN+rVV10": "none", "optB88-vdW": "none", "RPBE": "none", "agreement": "No functional has one.", "rev-vdW-DF2, if every adsorbate crowds every other": "none", "rev-vdW-DF2, if a metal atom can join or leave the film with one halogen, as at a kink": "none", "self-limited growth, without the window's other conditions": {"rev-vdW-DF2": "none", "r²SCAN+rVV10": "none", "optB88-vdW": "none", "RPBE": "300 °C"}}}